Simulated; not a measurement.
{"formula": "Ag2BiScS4", "space_group": "P2/m", "property": "Seebeck coefficient against doping and temperature", "of": {"carriers": "electrons"}, "method": {"name": "Boltzmann equation at a constant relaxation time, on r²SCAN's bands with spin–orbit coupling", "program": "The DFT code and BoltzTraP2 26.3.1", "known_error": "In our tests on 18 doped crystals with gaps under 1 eV in r²SCAN, it missed 76 measured coefficients by 24 μV/K in the median, and nine in ten by under 100."}, "notes": ["BoltzTraP2 interpolated the bands from 593 k-points that symmetry leaves distinct, and misses further points near the edges by about 1 meV.", "Each mass is that of one parabolic band with as many electrons and the same conductivity or Seebeck coefficient. Those are of the electrons alone, and count the undoped crystal's own among them.", "The values without an axis are for grains of all orientations side by side. In so low a symmetry the axes are the conductivity's principal ones, which are found anew at each doping and temperature.", "While one sign of carrier conducts, the coefficient depends on how the relaxation time changes with energy, and not on its length. The second set of values has scattering in proportion to the density of states, which in doped crystals missed measurements by more, nearly always falling short, and sometimes had the wrong sign.", "Doping only moves the Fermi level in the static crystal's bands, which is crude at 10²¹ per cm³. Phonon drag and polarons are left out, and whether the crystal can be so doped or so heated isn't calculated.", "The remaining notes are on the crystal's structure and ground state.", "r²SCAN puts Cu's and Ag's filled d levels too high, so such a compound's gap is typically 0.6 to 1.1 eV too narrow, and can close.", "With spin–orbit coupling a gap in r²SCAN is usually too narrow, so it needn't be nearer the real one than the gap without."], "caution": "Some of these results are doubtful; see the notes after them.", "values": {"net_doping_per_cm3": [1e+18, 1e+19, 1e+20, 1e+21], "seebeck_coefficient_microvolt_per_K": {"300 K": [-467, -280, -149, -61], "600 K": [-629, -433, -253, -106], "900 K": [-335, -498, -312, -138]}, "seebeck_coefficient_with_scattering_by_density_of_states_microvolt_per_K": {"300 K": [-359, -174, -40, -10], "600 K": [-490, -296, -124, -30], "900 K": [6, -365, -193, -54]}, "seebeck_coefficient_by_axis_microvolt_per_K": {"best conducting": {"300 K": [-464, -276, -140, -51], "600 K": [-614, -418, -238, -96], "900 K": [-239, -489, -300, -132]}, "second": {"300 K": [-465, -279, -153, -67], "600 K": [-635, -440, -261, -113], "900 K": [-460, -503, -319, -143]}, "third": {"300 K": [-486, -299, -172, -72], "600 K": [-657, -461, -276, -114], "900 K": [-291, -511, -325, -140]}}, "conductivity_over_relaxation_time_1e18_per_ohm_m_s": {"300 K": [0.07, 0.69, 6.1, 45], "600 K": [0.055, 0.54, 5.1, 39], "900 K": [0.067, 0.42, 4.1, 33]}, "conductivity_over_relaxation_time_by_axis_1e18_per_ohm_m_s": {"best conducting": {"300 K": [0.11, 1.0, 9.0, 55], "600 K": [0.077, 0.76, 7.0, 47], "900 K": [0.083, 0.56, 5.3, 40]}, "second": {"300 K": [0.075, 0.73, 6.5, 53], "600 K": [0.059, 0.59, 5.6, 46], "900 K": [0.078, 0.48, 4.6, 39]}, "third": {"300 K": [0.028, 0.28, 2.8, 27], "600 K": [0.028, 0.27, 2.7, 24], "900 K": [0.04, 0.24, 2.3, 20]}}, "undoped_seebeck_coefficient_microvolt_per_K": {"600 K": 204, "900 K": 191}, "undoped_seebeck_coefficient_with_scattering_by_density_of_states_microvolt_per_K": {"600 K": 524, "900 K": 365}, "undoped_seebeck_coefficient_by_axis_microvolt_per_K": {"best conducting": {"600 K": 436, "900 K": 299}, "second": {"600 K": -260, "900 K": -5}, "third": {"600 K": 215, "900 K": 226}}, "undoped_conductivity_over_relaxation_time_1e18_per_ohm_m_s": {"600 K": 0.0016, "900 K": 0.06}, "undoped_conductivity_over_relaxation_time_by_axis_1e18_per_ohm_m_s": {"best conducting": {"600 K": 0.0027, "900 K": 0.087}, "second": {"600 K": 0.0014, "900 K": 0.054}, "third": {"600 K": 0.00088, "900 K": 0.038}}, "undoped_carriers_of_each_sign_per_cm3": {"600 K": 1.1e+16, "900 K": 5e+17}, "fermi_level_above_the_conduction_band_bottom_eV": {"300 K": [-0.06, 0.0, 0.09, 0.23], "600 K": [-0.21, -0.09, 0.04, 0.21], "900 K": [-0.39, -0.23, -0.04, 0.18]}, "conductivity_mass_in_electron_masses": {"300 K": [0.4, 0.41, 0.46, 0.63], "600 K": [0.52, 0.52, 0.55, 0.72], "900 K": [0.67, 0.67, 0.69, 0.86]}, "seebeck_mass_in_electron_masses": {"300 K": [0.82, 0.87, 1.3, 2.1], "600 K": [1.4, 1.5, 1.6, 1.9], "900 K": [1.7, 1.7, 1.7, 1.8]}, "highest_power_factor_over_relaxation_time_1e10_W_per_m_K2_s": {"300 K": 20, "600 K": 49, "900 K": 65}, "doping_at_that_power_factor_per_cm3": {"300 K": 4e+20, "600 K": 5e+20, "900 K": 6e+20}, "seebeck_coefficient_at_that_power_factor_microvolt_per_K": {"300 K": -92, "600 K": -143, "900 K": -171}, "with_a_coefficient_of_at_least_100_microvolt_per_K": {"highest_power_factor_over_relaxation_time_1e10_W_per_m_K2_s": {"300 K": 20}, "doping_at_that_power_factor_per_cm3": {"300 K": 4e+20}, "seebeck_coefficient_at_that_power_factor_microvolt_per_K": {"300 K": -100}}, "gap_of_these_bands_eV": 0.84}, "structure": {"cell": {"a": 6.721, "b": 3.889, "c": 6.847, "beta": 110.7}, "sites": [["Ag", "1a", 0, 0, 0], ["Ag", "1f", 0, 0.5, 0.5], ["Bi", "1e", 0.5, 0.5, 0], ["Sc", "1g", 0.5, 0, 0.5], ["S", "2m", 0.2563, 0, 0.7275], ["S", "2n", 0.2668, 0.5, 0.2661]], "relaxed_in": "r²SCAN", "starting_structure": "a calculated one from the Alexandria database"}, "ground_state": {"method": "r²SCAN", "program": "dft", "energy_above_hull_meV_per_atom": 39, "magnetic_order": "none"}, "notes_on_the_results": {"notes": ["The undoped crystal's own electrons and holes change the coefficient by 10 μV/K or more up to 10¹⁸ per cm³ at 900 K, and the second set's often at heavier doping and lower temperature too. Those values hang on the gap, and on giving electrons and holes the same relaxation time. r²SCAN usually makes a gap too narrow. HSE06 gives these bands a gap of 1.15 eV.", "The bands have a gap of 0.84 eV, against a gap of 1.12 eV without spin–orbit coupling.", "Within 0.3 eV of their bottom, the conduction bands have minima at Γ (one valley), at the zone-boundary point k = (0, 0, 0.5) (one valley, 0.02 eV higher), at the zone-boundary point k = (0.5, 0.5, 0) (one valley, 0.08 eV higher), at a point near k = (0.22, 0.22, −0.23) (4 valleys, 0.12 eV higher) and further off at other points. Here k is in the reciprocal axes of the conventional cell. Valleys with a barrier of under 15 meV between them count as one.", "The undoped values hang on the gap, and the coefficient above all on the assumption that electrons and holes have the same relaxation time. At 600 K they hold only for a perfect crystal, since a real one's defects can outnumber so few carriers. At 300 K the gap is too wide for the sums to give them.", "The highest power factor is sought among the dopings of 10¹⁷ to 10²¹ per cm³ that give the coefficient the carriers' own sign, and leave the Fermi level within 0.5 eV of the gap. At 300 K its coefficient is under 100 μV/K in size, so the carriers' own conduction of heat would leave a poor thermoelectric."]}, "run_times": {"this_property": ["r²SCAN+SOC single point with band energies, 3 runs (8 atoms, 54 k-points): from 18 s (bands at 260 k-points) to 62 s (bands at 301 k-points) on 16 vCPUs, summing to 1.7 min.", "BoltzTraP2, band interpolation and Boltzmann transport (8 atoms, 7 bands, 593 irreducible k-points): 5 s on 4 vCPUs (Intel Xeon).", "BoltzTraP2, band interpolation and search for valleys (8 atoms, 7 bands, 593 irreducible k-points): 4 s on 4 vCPUs (Intel Xeon).", "Together these used 28 vCPU-minutes."]}}